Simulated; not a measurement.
{"formula": "Na2Mn2Si2O7", "space_group": "P2_1/c", "property": "altermagnetism and spin splitting", "method": {"name": "r²SCAN+U (U = 1.7 eV on Mn)", "program": "dft", "known_error": "Its classing of a given order agreed with a second analysis for all 137 antiferromagnets in our tests, and r²SCAN overstated the largest splitting by 40% in the one metal that we set against photoemission (Yang et al., arXiv:2405.12575)."}, "notes": ["These values belong to the calculated collinear order, which may well not be the real one, and another order would have others.", "The remaining notes are on the crystal's structure and ground state.", "In our tests on oxides of divalent Mn or Ni, the gap in r²SCAN with a U was mostly too narrow, by up to 1.8 eV.", "r²SCAN+U can choose the wrong magnetic order, or give one to a crystal that really has none."], "caution": "Some of these results are doubtful; see the notes after them.", "values": {"is_altermagnet": true, "largest_spin_moment_within_a_sphere_μB": 4.1, "wave_type": "d", "mean_splitting_in_the_top_1_eV_of_filled_states_eV": 0.005, "mean_splitting_in_the_bottom_1_eV_of_empty_states_eV": 0.019, "largest_splitting_in_those_filled_states_eV": 0.045, "is_clearly_below_other_sorts_of_order": false, "best_other_order_less_best_altermagnet_meV_per_magnetic_atom": 0.1}, "structure": {"cell": {"a": 5.719, "b": 13.318, "c": 10.458, "beta": 123.27}, "sites": [["Na", "4e", 0.0532, 0.1645, 0.381], ["Na", "4e", 0.4128, 0.2472, 0.6933], ["Mn", "4e", 0.2189, 0.0802, 0.8822], ["Mn", "4e", 0.4317, 0.0075, 0.2925], ["Si", "4e", 0.1528, 0.6188, 0.4716], ["Si", "4e", 0.2667, 0.6676, 0.9508], ["O", "4e", 0.0204, 0.0598, 0.192], ["O", "4e", 0.042, 0.1648, 0.9762], ["O", "4e", 0.0592, 0.1556, 0.682], ["O", "4e", 0.3406, 0.709, 0.4593], ["O", "4e", 0.3381, 0.6344, 0.1183], ["O", "4e", 0.3932, 0.5392, 0.5917], ["O", "4e", 0.4863, 0.6162, 0.9183]], "relaxed_in": "r²SCAN+U (U = 1.7 eV on Mn)", "starting_structure": "a measured one from the Crystallography Open Database"}, "ground_state": {"method": "r²SCAN+U", "program": "dft", "energy_above_hull_meV_per_atom": 3, "magnetic_order": "antiferromagnetic"}, "notes_on_the_results": {"notes": ["In the calculated order, spins are opposed in all of the Mn1–Mn2 pairs at 3.33 Å and in none of the Mn1–Mn1 pairs at 3.50 Å. An element's sites are numbered as they come in the structure. The real crystal's pattern can be another.", "It is an altermagnet, of d-wave type. No translation or inversion takes one spin's atoms to the other's, but a twofold screw rotation does. So the two spins' bands are split, with a sign that changes across two surfaces through Γ. Of the orders that were searched, the best that isn't an altermagnet lies within 0.5 meV per Mn of it, which is too close to rank. An order that alternates from cell to cell is no altermagnet. For each of the 7 distinct ways to double the cell, the one that is most like this order was also run, with no atom moved from this order's own relaxed structure. The lowest of those, which alternates across the (010) planes, lies within 0.5 meV per Mn of it, which is too close to rank. The energy that is given for the best other order counts the lowest of the doubled cells too.", "The splittings leave out spin–orbit coupling, and are between each band and the same band of the other spin at its k-point. A mean splitting is over a mesh of 251 k-points that is skewed to keep off the planes where symmetry allows no splitting. The largest splitting found in the top 1 eV of the filled states is 0.045 eV, between −0.86 and −0.82 eV from the valence top, at a point near k = (0.21, 0.21, −0.27). Bands are paired in order of energy, which understates a splitting where they cross. Here k is in the reciprocal axes of the conventional cell."]}, "run_times": {"this_property": ["r²SCAN+U single point with band energies (52 atoms, 60 k-points, bands at 125 k-points, spin-polarised): 3.3 min on 16 vCPUs (AMD EPYC).", "r²SCAN+U single point, 8 runs (spin-polarised): from 49 s (52 atoms, 32 k-points) to 1.7 min (104 atoms, 16 k-points) on 16 vCPUs (AMD EPYC), summing to 9.9 min.", "Together these used 3.5 vCPU-hours."]}}